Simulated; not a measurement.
{"formula": "K3AuSn4", "space_group": "Pmmn", "property": "spin–orbit splittings at the band edges", "method": {"name": "r²SCAN with spin–orbit coupling", "program": "dft", "known_error": "In our tests on 11 semiconductors with no atom heavier than tellurium, r²SCAN's split-off energies were typically 5% under the measured ones (in Carrier and Wei, arXiv:cond-mat/0403409), while its gaps are usually too narrow, and its spin splittings have had only one test against measurement (Sakano et al., arXiv:1205.3005)."}, "notes": ["The bands, and so the gap, were made self-consistent with spin–orbit coupling, with no atom moved.", "The crystal has an inversion, which with time reversal keeps every level twofold, so no band's spins are split.", "Coordinates of k are in the reciprocal axes of the conventional cell.", "The remaining notes are on the crystal's structure and ground state.", "In an intermetallic compound, boride, carbide or silicide of a transition metal, the gap in r²SCAN can be too wide as well as too narrow."], "values": {"r²SCAN_gap_without_the_coupling_eV": 0.62, "r²SCAN_gap_with_the_coupling_eV": 0.6, "valence_top_at": "Γ", "conduction_bottom_at": "zone-boundary point k = (0.5, 0.5, 0)", "valence_spin_splitting_meV": 0, "valence_spin_splitting_coefficient_α_eV_Å": 0, "conduction_spin_splitting_meV": 0, "conduction_spin_splitting_coefficient_α_eV_Å": 0}, "structure": {"origin_choice": 2, "cell": {"a": 6.995, "b": 12.625, "c": 6.582}, "sites": [["K", "2a", 0.25, 0.25, 0.0616], ["K", "4e", 0.25, 0.005, 0.6698], ["Au", "2b", 0.25, 0.75, 0.8142], ["Sn", "4e", 0.25, 0.6268, 0.1665], ["Sn", "4f", 0.5257, 0.25, 0.5391]], "relaxed_in": "r²SCAN", "starting_structure": "a calculated one from the Materials Project"}, "ground_state": {"method": "r²SCAN", "program": "dft", "energy_above_hull_meV_per_atom": 0, "magnetic_order": "none"}, "notes_on_the_results": {"notes": ["Without the coupling, neither edge is a threefold level that lies clear of the other bands, so no split-off energy is given."]}, "run_times": {"this_property": ["r²SCAN+SOC single point with band energies (16 atoms, 36 k-points, with a search for the band edges over many further k-points): 32 s on 16 vCPUs (AMD EPYC)."]}}